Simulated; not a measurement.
{"formula": "Ni15PdSb4", "space_group": "P4/mmm", "property": "relaxed structure and formation energy", "method": {"name": "r²SCAN", "program": "dft", "known_error": "On magnetic metals in our tests, it missed measured formation enthalpies by 0.08 eV per atom and volumes by 2% on average. Its competing phases and elements may have used any of our builds. Put on one zero, their energies agreed within 0.13 meV per atom in nine of ten, but about one magnetic run in fifty ended in another state."}, "notes": ["A learned potential took the relaxation's first steps, and DFT finished it. No distortion of lower symmetry was looked for, except any that an order of spins or orbitals brings, so the crystal may be unstable against one.", "The values with spin–orbit coupling rest on a further run, with no atom moved and the spins started along c. All the others leave it out.", "The hull is built from a list of measured and predicted phases of these elements, in the same method. Most of those were relaxed by a learned potential and then loosely by DFT, which in a few left the potential's cell as it was.", "In our tests the cohesive energies of 22 transition metals missed by 0.4 eV per atom on average, and a compound carries its elements' errors in proportion.", "The states at the Fermi level are averaged over about 0.1 eV.", "A label such as Ni1 counts that element's sites, in the structure's order.", "Our list of phases has no other structure of this formula, so none was compared.", "r²SCAN can give a metal moments that are too large, or that the real one lacks, and can choose the wrong order."], "caution": "Some of these results are doubtful; see the notes after them.", "values": {"formation_energy_eV_per_atom": -0.059, "energy_above_hull_meV_per_atom": 64, "cohesive_energy_eV_per_atom": 4.26, "band_gap_eV": 0.0, "states_at_fermi_level_per_eV_per_atom": 0.69, "unenhanced_sommerfeld_coefficient_mJ_per_K2_per_mol_of_atoms": 1.63, "density_g_per_cm3": 9.87, "volume_Å3_per_atom": 12.4, "magnetic_order": "ferromagnetic", "kind_of_order_is_decided_in_this_method": false, "net_moment_μB_per_formula_unit": 1.82, "formation_energy_with_spin_orbit_eV_per_atom": -0.056, "band_gap_with_spin_orbit_eV": 0.0, "states_at_fermi_level_with_spin_orbit_per_eV_per_atom": 0.71, "dimensions_of_bonding": 3, "is_polar": false, "nearest_neighbours_Å": {"Ni–Ni": 2.55, "Ni–Pd": 2.55, "Ni–Sb": 2.56}, "neighbours": {"Ni1": "8 Ni at 2.55 Å and 4 Pd at 2.60 Å [cuboctahedron]", "Ni2, Ni3, Ni4 and Ni6": "8 Ni at 2.57 to 2.65 Å and 4 Sb at 2.59 to 2.66 Å [cuboctahedron]", "Ni5": "8 Ni (2 at 2.55, 4 at 2.60 and 2 at 2.65 Å), 2 Pd at 2.55 Å and 2 Sb at 2.56 Å [cuboctahedron]", "Pd": "12 Ni (8 at 2.55 and 4 at 2.60 Å) [cuboctahedron]", "Sb1 and Sb2": "12 Ni at 2.56 to 2.66 Å [cuboctahedron]"}, "shortest_distances_of_other_pairs_Å": {"Pd–Sb": 3.55, "Pd–Pd": 3.68, "Sb–Sb": 3.68}, "lowest_mixture_of_other_formulas": [{"formula": "Ni", "share_of_atoms": 0.569}, {"formula": "NiSb", "space_group": "P6_3/mmc", "share_of_atoms": 0.362, "formation_energy_eV_per_atom": -0.255, "structure_is_from": "the Materials Project"}, {"formula": "Pd8Sb3", "space_group": "R-3c", "share_of_atoms": 0.069, "formation_energy_eV_per_atom": -0.45, "structure_is_from": "the Materials Project"}], "energy_above_that_mixture_meV_per_atom": 64}, "structure": {"cell": {"a": 3.682, "c": 18.296}, "sites": [["Ni", "1a", 0, 0, 0], ["Ni", "2e", 0, 0.5, 0.5], ["Ni", "2g", 0, 0, 0.2011], ["Ni", "2g", 0, 0, 0.4003], ["Ni", "4i", 0, 0.5, 0.0968], ["Ni", "4i", 0, 0.5, 0.2987], ["Pd", "1c", 0.5, 0.5, 0], ["Sb", "2h", 0.5, 0.5, 0.194], ["Sb", "2h", 0.5, 0.5, 0.3983]], "relaxed_in": "r²SCAN", "before_relaxation": {"source": "a calculated one from the Alexandria database", "space_group": "P4/mmm", "cell": {"a": 3.724, "c": 18.474}, "sites": [["Ni", "1a", 0, 0, 0], ["Ni", "2e", 0, 0.5, 0.5], ["Ni", "2g", 0, 0, 0.2008], ["Ni", "2g", 0, 0, 0.4004], ["Ni", "4i", 0, 0.5, 0.0969], ["Ni", "4i", 0, 0.5, 0.2985], ["Pd", "1c", 0.5, 0.5, 0], ["Sb", "2h", 0.5, 0.5, 0.1935], ["Sb", "2h", 0.5, 0.5, 0.3981]]}}, "notes_on_the_results": {"notes": ["Another state ties with parallel spins, which are shown by convention.", "The formation energy is relative to ferromagnetic fcc Ni, fcc Pd (ferromagnetic in r²SCAN, unlike the real metal; the moments lower that metal by about 10 meV per Pd atom) and rhombohedral Sb.", "The magnetic order is undecided, since the lowest states are too close to rank with confidence."]}, "run_times": {"relaxation_and_ground_state": ["The learned potential PET-OMat, first guess at the structure, which DFT may not use (20 atoms): 9 s on 4 vCPUs (AMD EPYC).", "r²SCAN single point, 2 runs (20 atoms): 38 s (256 k-points, light settings) and 41 s (36 k-points, spin-polarised) on 4 vCPUs (Intel Xeon).", "r²SCAN single point, 15 runs (spin-polarised): from 24 s (20 atoms, 256 k-points, light settings) to 4.7 min (40 atoms, 128 k-points, light settings) on 16 vCPUs, summing to 28 min.", "r²SCAN relaxation (20 atoms, 144 k-points, spin-polarised, 5 steps): 35 s on 16 vCPUs (Intel Xeon).", "r²SCAN single point, 3 runs (40 atoms, 128 k-points, spin-polarised, light settings): 4.8 to 8.1 min each on 16 vCPUs (Intel Xeon), summing to 19 min.", "r²SCAN single point with band energies (20 atoms, 900 k-points, bands at 124 k-points, spin-polarised): 2.0 min on 16 vCPUs (Intel Xeon).", "r²SCAN single point with density of states (20 atoms, 98 k-points, 784-point k-mesh for the density of states, spin-polarised): 42 s on 16 vCPUs (Intel Xeon).", "r²SCAN+SOC single point with density of states (20 atoms, 98 k-points, 784-point k-mesh for the density of states): 3.2 min on 16 vCPUs (Intel Xeon).", "Together these used 14 vCPU-hours."]}}